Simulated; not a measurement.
{"formula": "MgCdTeSe", "space_group": "Cc", "property": "band gap under pressure", "method": {"name": "r²SCAN+rVV10, from cells of slightly less and more volume with the shape and atoms relaxed, at 0 K", "program": "dft", "known_error": "In our tests of r²SCAN on nine mostly stiff crystals without moments, the gap's dE/d ln V was on average 1.0 eV from the measured one and its dE/dP 7 meV per GPa, though a soft crystal's error per GPa can be many times that."}, "notes": ["The slopes leave out spin–orbit coupling, which can change them.", "The remaining notes are on the crystal's structure and ground state.", "The gap in r²SCAN+rVV10 is typically 20 to 30% too narrow, by our tests.", "With spin–orbit coupling a gap in r²SCAN+rVV10 is usually too narrow, so it needn't be nearer the real one than the gap without."], "values": {"gap_slope_with_pressure_meV_per_GPa": 75.1, "gap_slope_with_log_volume_eV": -3.44, "least_direct_gap_slope_with_log_volume_eV": -3.44, "hydrostatic_bulk_modulus_GPa": 45.8}, "structure": {"cell": {"a": 8.828, "b": 8.826, "c": 7.632, "beta": 125.17}, "sites": [["Mg", "4a", 0, 0.1096, 0], ["Cd", "4a", 0.0245, 0.3659, 0.4991], ["Te", "4a", 0.3841, 0.1302, 0.2493], ["Se", "4a", 0.3933, 0.3793, 0.7497]], "relaxed_in": "r²SCAN+rVV10", "starting_structure": "a calculated one from the Open Quantum Materials Database"}, "ground_state": {"method": "r²SCAN+rVV10", "program": "dft", "energy_above_hull_meV_per_atom": 74, "band_gap_eV": 1.97, "band_gap_with_spin_orbit_eV": 1.81, "magnetic_order": "none"}, "notes_on_the_results": {"notes": ["With 2% less and more volume (steps of 0.02 in ln V), and the shape and atoms relaxed, the pressure changes by +0.96 and −0.88 GPa, which is a bulk modulus of 45.8 GPa. Each 1% of volume changes a by 0.34%, b by 0.34% and c by 0.32%, and the angles too.", "The r²SCAN+rVV10 gap changes by +69 meV when squeezed and by −69 meV when stretched, so dE/d ln V is −3.44 eV and dE/dP is 75.1 meV per GPa.", "The gap stays direct, so the least direct gap has nearly the same slope."]}, "run_times": {"this_property": ["r²SCAN+rVV10 relaxation in a fixed cell, 9 runs (8 atoms, 147 k-points): from 11 s (2 steps) to 28 s (4 steps) on 16 vCPUs (AMD EPYC), summing to 2.9 min.", "r²SCAN+rVV10 single point with band energies, 3 runs (8 atoms, 36 k-points, bands at 58 k-points): 25 to 27 s each on 4 vCPUs (AMD EPYC), summing to 78 s.", "Together these used 51 vCPU-minutes."]}}